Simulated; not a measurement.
{"series": "O on N's site in β-Si3N4, at each charge, as a scatterer of heat", "what_changes": "the charge", "about": "These values are gathered from the members' own records, and the series may have further members that aren't given here. A pair of members is compared in the methods that have both. The methods disagree on it if two put it in opposite orders, each by more than any stated margin, and it's otherwise too close to tell if one is within that margin. Signs are counted likewise. A percentage is null where the mean size is within the margin. Agreement between methods doesn't show that they're right.", "quantities": [{"quantity": "the thermal resistivity that 1e20 defects per cm³ add at 300 K, in m K/kW", "methods_and_checks": ["Each value is from VASP's force constants in that method, our T-matrix for one defect, and phono3py's Boltzmann equation, with our own sum over the three lowest branches. HSE06 and PBEsol take part of their force constants from r²SCAN, so the three aren't independent. Scattering by free carriers is left out, and for dopants that give them the measured added resistivity is typically four times r²SCAN's. For other impurities r²SCAN's is typically off by a factor of 1.6, either way. Both missed our pass mark of 1.5. Defects nearly always lower the conductivity, so the tally of signs says little here."], "members": [{"member": "a charge of +1", "note": "It's at 2c (0.3333, 0.6667, 0.25). Our conductivity of pure β-Si3N4 is 1.5 to 2 times the measured one.", "r²SCAN": 0.457, "HSE06": 0.459, "PBEsol": 0.529}, {"member": "a charge of −1", "note": "It's at 2c (0.3333, 0.6667, 0.25). Our conductivity of pure β-Si3N4 is 1.5 to 2 times the measured one.", "r²SCAN": 3.78, "HSE06": 3.86, "PBEsol": 4.55}], "agreement": {"all methods": {"on_each_member's_sign": {"agree": 2, "disagree": 0}, "on_each_pair's_order": {"agree": 1, "disagree": 0}}, "HSE06 against r²SCAN": {"on_each_member's_sign": {"agree": 2, "disagree": 0}, "on_each_pair's_order": {"agree": 1, "disagree": 0}, "mean_difference": 0.041, "mean_absolute_difference_as_percent_of_the_mean_size": 1.9, "mean_absolute_difference_in_changes_between_members_as_percent_of_their_mean_size": 2.3}, "PBEsol against r²SCAN": {"on_each_member's_sign": {"agree": 2, "disagree": 0}, "on_each_pair's_order": {"agree": 1, "disagree": 0}, "mean_difference": 0.421, "mean_absolute_difference_as_percent_of_the_mean_size": 19.9, "mean_absolute_difference_in_changes_between_members_as_percent_of_their_mean_size": 21.0}}}, {"quantity": "the fall in the conductivity, as a mean over directions, at 300 K with 1e20 defects per cm³, in per cent", "methods_and_checks": ["Each value is from VASP's force constants in that method, our T-matrix for one defect, and phono3py's Boltzmann equation, with our own sum over the three lowest branches. HSE06 and PBEsol take part of their force constants from r²SCAN, so the three aren't independent. Scattering by free carriers is left out, and for dopants that give them the measured added resistivity is typically four times r²SCAN's. For other impurities r²SCAN's is typically off by a factor of 1.6, either way. Both missed our pass mark of 1.5. Defects nearly always lower the conductivity, so the tally of signs says little here."], "members": [{"member": "a charge of +1", "note": "It's at 2c (0.3333, 0.6667, 0.25). Our conductivity of pure β-Si3N4 is 1.5 to 2 times the measured one.", "r²SCAN": 8.7, "HSE06": 8.7, "PBEsol": 8.0}, {"member": "a charge of −1", "note": "It's at 2c (0.3333, 0.6667, 0.25). Our conductivity of pure β-Si3N4 is 1.5 to 2 times the measured one.", "r²SCAN": 44.1, "HSE06": 44.5, "PBEsol": 42.9}], "agreement": {"margin": 1.0, "all methods": {"on_each_member's_sign": {"agree": 2, "disagree": 0}, "on_each_pair's_order": {"agree": 1, "disagree": 0}}, "HSE06 against r²SCAN": {"on_each_member's_sign": {"agree": 2, "disagree": 0}, "on_each_pair's_order": {"agree": 1, "disagree": 0}, "mean_difference": 0.2, "mean_absolute_difference_as_percent_of_the_mean_size": 0.8, "mean_absolute_difference_in_changes_between_members_as_percent_of_their_mean_size": 1.1}, "PBEsol against r²SCAN": {"on_each_member's_sign": {"agree": 2, "disagree": 0}, "on_each_pair's_order": {"agree": 1, "disagree": 0}, "mean_difference": -0.95, "mean_absolute_difference_as_percent_of_the_mean_size": 3.6, "mean_absolute_difference_in_changes_between_members_as_percent_of_their_mean_size": 1.4}}}, {"quantity": "the guest's mean stiffness against being moved alone, as a change in per cent from that of the atom that it replaces", "methods_and_checks": ["Each value is from VASP's force constants in that method, our T-matrix for one defect, and phono3py's Boltzmann equation, with our own sum over the three lowest branches. HSE06 and PBEsol take part of their force constants from r²SCAN, so the three aren't independent. Scattering by free carriers is left out, and for dopants that give them the measured added resistivity is typically four times r²SCAN's. For other impurities r²SCAN's is typically off by a factor of 1.6, either way. Both missed our pass mark of 1.5."], "members": [{"member": "a charge of +1", "note": "It's at 2c (0.3333, 0.6667, 0.25). Our conductivity of pure β-Si3N4 is 1.5 to 2 times the measured one.", "r²SCAN": -39.0, "HSE06": -39.0, "PBEsol": -40.0}, {"member": "a charge of −1", "note": "It's at 2c (0.3333, 0.6667, 0.25). Our conductivity of pure β-Si3N4 is 1.5 to 2 times the measured one.", "r²SCAN": -19.0, "HSE06": -20.0, "PBEsol": -21.0}], "agreement": {"margin": 2.0, "all methods": {"on_each_member's_sign": {"agree": 2, "disagree": 0}, "on_each_pair's_order": {"agree": 1, "disagree": 0}}, "HSE06 against r²SCAN": {"on_each_member's_sign": {"agree": 2, "disagree": 0}, "on_each_pair's_order": {"agree": 1, "disagree": 0}, "mean_difference": -0.5, "mean_absolute_difference_as_percent_of_the_mean_size": 1.7, "mean_absolute_difference_in_changes_between_members_as_percent_of_their_mean_size": 5.0}, "PBEsol against r²SCAN": {"on_each_member's_sign": {"agree": 2, "disagree": 0}, "on_each_pair's_order": {"agree": 1, "disagree": 0}, "mean_difference": -1.5, "mean_absolute_difference_as_percent_of_the_mean_size": 5.2, "mean_absolute_difference_in_changes_between_members_as_percent_of_their_mean_size": 5.0}}}]}